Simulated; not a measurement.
{"material": "amorphous Si₅₁Ba₃₁Ge₁₁B₇ oxide", "nominal_atomic_percent": {"B": 2.64, "Ba": 11.68, "Ge": 4.14, "O": 62.34, "Si": 19.21}, "how_its_cells_were_made": "The learned potential PET-MAD-S 1.6 cooled 6 melts of about 99 atoms (starting temperature 4200 to 4500 K) at 110 to 120 K/ps, with its pressure corrected to DFT's, to 45% of their starting temperature, and then to 300 K in a few ps. VASP, in r²SCAN+rVV10 without spin, then relaxed each glass's atoms and volume at 0 K. Springs kept the hot anions from pairing. So fast a quench leaves more disorder than a real glass has, and the composition may really crystallise or unmix.", "caution": "Some of these results are doubtful; see the notes after them.", "cells": 6, "density": {"method": "The volume that VASP's r²SCAN+rVV10 gave after the learned potential's quench.", "known_error": "It was 4% from the measured density (root mean square) in 45 oxide glasses and dense films.", "g_per_cm3": 3.66}, "thermal_conductivity": {"method": "Calculated by the harmonic theory of Allen and Feldman, in r²SCAN+rVV10 without spin, by our plane-wave PAW DFT code. That relaxed each cell's atoms again at its volume, to 0.003 eV/Å, and found its force constants by perturbation theory, at 500 eV and Γ. They were interpolated to 4×4×4 wavevectors, with the long-ranged forces of the Born charges. A mode's diffusivity sums its couplings to the others by the heat flux, and we gave that sum's delta function a Gaussian's standard deviation of 1.2 to 1.3 meV, which is four spacings of the lower half of the modes. The modes have Bose–Einstein statistics, and the structure is frozen at every temperature. Anharmonicity, the long free paths of sound waves, any electrons' heat and a film's interfaces are left out.", "known_error": "It usually reads low, and it failed its check on films. For about 55 bulk oxide glasses at room temperature, it gave a median 0.8 of the measured value, and 0.65 to 1.1 for eight in ten. About a quarter of those were measured as diffusivities, which we multiplied by our own heat capacities. For 19 oxide and nitride films the median was 0.8 too, but that range was 0.5 to 1.6, and it predicted the changes between one laboratory's films no better than assuming none. In–Zn and In–Ga–Zn oxides read 0.45 to 0.75, and no oxide of Hf or Zr could be checked. Other temperatures are nearly unchecked, and the cold values can be much lower still, as Si₃N₄'s was at 100 K.", "numerical_tests": "In tests on three to fourteen oxide cells each, other k-points, a higher cutoff or HSE06 moved the value at 300 K by under 2%. Twice the atoms moved Al₂O₃'s by 2%, and SiO₂'s by −1 ± 8%. VASP's force constants, with our own sum, agreed within 3% in two cells.", "at_300_k_w_per_m_k": 0.475, "its_standard_error_over_the_cells": 0.01, "by_cell_at_300_k_w_per_m_k": {"1": 0.514, "2": 0.441, "3": 0.474, "4": 0.464, "5": 0.475, "6": 0.48}, "thermal_diffusivity_at_300_k_mm2_per_s": 0.269, "by_temperature_w_per_m_k": {"100 K": 0.289, "150 K": 0.363, "200 K": 0.412, "250 K": 0.448, "300 K": 0.475, "400 K": 0.513, "500 K": 0.537, "600 K": 0.553}}, "minimum_thermal_conductivity": {"method": "Cahill and Pohl's formula, for comparison, with the speeds of sound from Voigt's averages of VASP's r²SCAN+rVV10 elastic constants. For those a learned potential proposed how the ions follow a strain.", "known_error": "For about 75 oxides and nitrides, the value at 300 K was a median 1.0 times the measured one, and 0.7 to 1.6 for eight in ten. Such cells' Young's moduli average about a fifth under the measured ones, so the speeds are probably a tenth low.", "longitudinal_and_transverse_speeds_km_per_s": [4.38, 2.41], "at_300_k_w_per_m_k": 0.76, "at_high_temperature_w_per_m_k": 0.82}, "thermodynamics": {"method": "Our harmonic sums over the same r²SCAN+rVV10 modes of our DFT code, at constant volume.", "known_error": "They weren't checked against measurements. They leave out anharmonicity, expansion, the glass transition and the configurational entropy.", "heat_capacity_j_per_g_k": {"100 K": 0.223, "150 K": 0.311, "200 K": 0.38, "250 K": 0.436, "300 K": 0.482, "400 K": 0.55, "500 K": 0.596, "600 K": 0.626}, "vibrational_entropy_at_300_k_j_per_k_and_mole_of_atoms": 19.5, "zero_point_energy_mev_per_atom": 87.0}, "vibrations": {"method": "Our sums over the same harmonic r²SCAN+rVV10 modes and Allen–Feldman diffusivities of our DFT code, with the cells pooled. A participation ratio is 1 where all atoms share a mode's energy equally.", "known_error": "They weren't checked against measurements. In four cells of various glasses, VASP's wavenumbers agreed within about 5 cm⁻¹ (root mean square). So small a cell describes the lowest band poorly, and overstates a localised mode's participation ratio.", "columns": ["per cent of the modes", "their mean diffusivity in mm²/s", "per cent of the conductivity at 300 K", "their mean participation ratio at Γ", "per cent of the infrared intensity at Γ, by the Born charges of every cell"], "by_wavenumber_per_cm": {"0 to 100": [13.4, 0.467, 34.5, 0.19, 1.2], "100 to 200": [15.8, 0.307, 25.8, 0.37, 3.8], "200 to 300": [12.6, 0.232, 14.5, 0.36, 4.0], "300 to 400": [11.1, 0.219, 10.7, 0.33, 5.5], "400 to 500": [9.8, 0.188, 7.1, 0.35, 7.8], "500 to 600": [5.7, 0.111, 2.1, 0.21, 3.6], "600 to 700": [5.0, 0.106, 1.4, 0.2, 4.4], "700 to 800": [4.8, 0.102, 1.0, 0.16, 5.3], "800 to 900": [4.0, 0.07, 0.5, 0.08, 10.4], "900 to 1000": [6.3, 0.117, 0.9, 0.14, 20.7], "1000 to 1100": [7.6, 0.173, 1.2, 0.17, 20.1], "1100 to 1200": [2.9, 0.165, 0.4, 0.08, 7.7], "1200 to 1300": [0.3, 0.028, 0.0, 0.04, 1.0], "1300 to 1400": [0.1, 0.063, 0.0, 0.02, 0.6], "1400 to 1500": [0.4, 0.058, 0.0, 0.02, 2.0], "1900 to 2000": [0.2, 0.019, 0.0, 0.02, 1.1], "2000 to 2100": [0.1, 0.035, 0.0, 0.02, 0.6]}}, "dielectric_response": {"method": "Perturbation theory in r²SCAN+rVV10 by our DFT code, on a shifted 2×2×2 mesh, with the ions' part from the harmonic modes at Γ. One soft mode can dominate that part in a cell, so these are medians over every cell.", "known_error": "These weren't themselves checked against measurements. In 356 oxide cells both constants were a median 2% above those of a method in VASP, whose static constant erred by about 25% against measured oxides. That one was 1.6 to 1.8 times too high for five of nine films with much La or Zr, and only 0.4 to 0.6 of the four highest measured constants, those of Nb₂O₅, SrTa₂O₆, LaLuO₃ and a bismuth borate.", "electronic_dielectric_constant": 2.63, "static_dielectric_constant": 7.91, "mean_born_charges_e": {"B": 2.13, "Ba": 2.62, "Ge": 3.15, "O": -1.75, "Si": 3.11}}, "notes_on_the_results": {"caution": ["In these cells, as last relaxed in r²SCAN+rVV10 by our DFT code, boron has only two neighbours within 2 Å at 5 of 16 sites. The learned potential's fast quench often leaves such atoms, which a real glass needn't have. In r²SCAN+rVV10, cells with them typically have a harmonic mode at 1,800 to 2,100 cm⁻¹, which cells without them lack."]}, "run_times": ["r²SCAN+rVV10 relaxation, perturbation theory with a field and Allen–Feldman sums in our DFT code, 6 runs (98 to 101 atoms): 421 to 609 s each on 16 vCPUs (AMD EPYC)."]}